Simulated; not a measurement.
{"formula": "Cs4Rb3KBr8", "space_group": "R-3m", "property": "electric field gradients and quadrupole couplings", "method": {"name": "r²SCAN+rVV10", "program": "dft", "known_error": "In our tests on 74 crystals, 83 quadrupole couplings of various elements lay typically 10% from the measured ones, and within 25% four times in five, though small ones can be far off."}, "notes": ["The gradients are for atoms at rest. Vzz is the tensor's principal value of largest size. A coupling is the size of eQVzz/h, for the isotope's tabulated quadrupole moment Q (Stone, IAEA, INDC(NDS)-0833, 2021). A site's number counts its element's sites in the structure's order.", "The remaining notes are on the crystal's structure and ground state.", "The gap of a halide in r²SCAN+rVV10 is typically 25 to 35% too narrow, by our tests."], "structure": {"cell": {"a": 9.854, "c": 24.42}, "sites": [["Cs", "3a", 0, 0, 0], ["Cs", "9e", 0.5, 0, 0], ["Rb", "9d", 0.5, 0, 0.5], ["K", "3b", 0, 0, 0.5], ["Br", "6c", 0, 0, 0.2446], ["Br", "18h", 0.1638, 0.8362, 0.5767]], "relaxed_in": "r²SCAN+rVV10", "starting_structure": "a calculated one from the Alexandria database"}, "values": {"sites": {"Cs1": {"Vzz_1e21_V_per_m2": -2.35, "asymmetry": 0.0, "isotope": "133Cs", "quadrupole_coupling_size_MHz": 0.195, "highest_NQR_line_MHz": 0.042}, "Cs2": {"Vzz_1e21_V_per_m2": -3.08, "asymmetry": 0.33, "isotope": "133Cs", "quadrupole_coupling_size_MHz": 0.255, "highest_NQR_line_MHz": 0.054}, "Rb": {"Vzz_1e21_V_per_m2": 1.16, "asymmetry": 0.39, "isotope": "87Rb", "quadrupole_coupling_size_MHz": 3.73, "highest_NQR_line_MHz": 1.91}, "K": {"Vzz_1e21_V_per_m2": 0.31, "asymmetry": 0.0, "isotope": "39K", "quadrupole_coupling_size_MHz": 0.451, "highest_NQR_line_MHz": 0.226}, "Br1": {"Vzz_1e21_V_per_m2": 0.028, "asymmetry": 0.0, "Vzz_axis": "along c", "isotope": "79Br", "quadrupole_coupling_size_MHz": 0.211, "highest_NQR_line_MHz": 0.105}, "Br2": {"Vzz_1e21_V_per_m2": 1.26, "asymmetry": 0.02, "Vzz_axis": "along its bonds to Cs and K", "isotope": "79Br", "quadrupole_coupling_size_MHz": 9.42, "highest_NQR_line_MHz": 4.71}}}, "ground_state": {"method": "r²SCAN+rVV10", "program": "dft", "energy_above_hull_meV_per_atom": 28, "magnetic_order": "none"}, "notes_on_the_results": {"notes": ["By Löwdin's projections, Br1's p orbital along the axis of Vzz holds 1.87 electrons, and the two across it 1.87 each on average; Br2's p orbital along the axis of Vzz holds 1.87 electrons, and the two across it 1.87 each on average. These counts move charge from anions to cations, so they compare only between sites with like neighbours, and to about 0.03 electron. In our tests an imbalance of under 0.2 electron followed the gradient poorly."]}, "run_times": {"this_property": ["r²SCAN+rVV10 single point with electric field gradients (16 atoms, 4×4×4 k-mesh): 48 s on 4 vCPUs (Intel Xeon).", "r²SCAN+rVV10 single point (16 atoms, 4×4×4 k-mesh): 51 s on 4 vCPUs (Intel Xeon).", "Together these used 6.6 vCPU-minutes."]}}